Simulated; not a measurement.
{"formula": "GdPtCrO6", "space_group": "P-31c", "property": "magnetic ground state among collinear orders", "method": {"name": "r²SCAN", "program": "dft", "known_error": "On oxides and halides that come out as metals without a U in our tests, it told rightly whether a magnet has a net moment or is an antiferromagnet in 25 of 44, and gave moments to 32 of 38 that have no magnetic order. Its competing phases and elements may have used any of our builds. Put on one zero, their energies agreed within 0.13 meV per atom in nine of ten, but about one magnetic run in fifty ended in another state."}, "notes": ["The moments are spins alone, and a site's is that within a sphere whose radius is about 0.4 of its atom's shortest bond.", "The values with spin–orbit coupling rest on a further run, with no atom moved and the spins started along c. All the others leave it out.", "The polarisation is averaged over about 0.1 eV.", "Without a U, r²SCAN can turn an insulating oxide or halide with moments into a metal.", "r²SCAN can give a metal moments that are too large, or that the real one lacks, and can choose the wrong order."], "caution": "Some of these results are doubtful; see the notes after them.", "values": {"magnetic_order": "ferromagnetic", "kind_of_order_is_decided_in_this_method": true, "net_moment_μB_per_formula_unit": 8.0, "magnetisation_T": 0.85, "site_moments_μB": {"Gd": 6.86, "Pt": -0.14, "Cr": 1.38, "O": -0.08}, "spin_polarisation_at_fermi_level_percent": 100, "whole_band_gap_of_the_insulating_spin_eV": 2.1, "with_spin_orbit": {"sizes_of_spin_moments_μB": {"Gd": 6.84, "Cr": 1.41}, "net_spin_moment_μB_per_formula_unit": 8.03}, "without_it_on_the_same_k_points": {"sizes_of_spin_moments_μB": {"Gd": 6.86, "Cr": 1.37}, "net_spin_moment_μB_per_formula_unit": 8.0}, "list_of_orders": [{"order": "parallel spins", "energy_meV_per_magnetic_atom": 0}, {"order": "spins opposed in none of the Cr–Cr pairs at 5.10 Å, all at 5.69 Å, all of the Gd–Gd pairs at 4.87 Å and half of the Cr–Gd pairs at 3.82 Å", "energy_meV_per_magnetic_atom": 6.4}, {"order": "spins opposed in none of the Cr–Cr pairs at 5.10 Å, all at 5.69 Å, none of the Gd–Gd pairs at 4.87 Å and half of the Cr–Gd pairs at 3.82 Å", "energy_meV_per_magnetic_atom": 6.6}, {"order": "Cr opposed to Gd (spins opposed in none of the Cr–Cr pairs at 5.10 Å, none at 5.69 Å, none of the Gd–Gd pairs at 4.87 Å and all of the Cr–Gd pairs at 3.82 Å)", "energy_meV_per_magnetic_atom": 9.3}]}, "structure": {"cell": {"a": 5.096, "c": 9.731}, "sites": [["Gd", "2b", 0, 0, 0], ["Pt", "2c", "1/3", "2/3", 0.25], ["Cr", "2d", "2/3", "1/3", 0.25], ["O", "12i", 0.0151, 0.3757, 0.6417]], "relaxed_in": "r²SCAN", "starting_structure": "a calculated one from the Open Quantum Materials Database"}, "ground_state": {"method": "r²SCAN", "program": "dft", "energy_above_hull_meV_per_atom": 135}, "notes_on_the_results": {"notes": ["By their coarse meshes of k-points, the list's energies can be several meV off.", "This is the lowest state found from 18 collinear starts. The list's distances and energies, per Gd or Cr atom, are from rougher runs with fewer k-points, on the structure relaxed from parallel spins. With the two compared states relaxed and with the full k-points, the best other state lies 6.0 meV per Gd or Cr atom higher. The list leaves out further states, from +11.1 up.", "The Cr ions lie on a symmetry axis and, by a rough count from the net moment, may have their d level partly filled, and no run started from a Jahn–Teller distortion that alternates from ion to ion. So r²SCAN could have missed a gap that needs such a distortion, or an order of the orbitals or charges.", "It is a half-metal, with its gap in the minority spin."]}}